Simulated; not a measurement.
{"formula": "TaMoB3", "space_group": "Cmcm", "property": "orbital make-up of the electronic states", "method": {"name": "r²SCAN, with Löwdin's projections of the states", "program": "our DFT code", "known_error": "In our tests on 61 crystals, our DFT code and VASP agreed within 0.05 eV on a centre and 1 point on a share nine times in ten, but another choice of orbitals often changes a share by 10 to 60% of itself, and typically moves a centre by 0.1 eV, or by 0.3 for an early metal's d and 0.7 for a metal's p."}, "notes": ["Our DFT code projects the states on free atoms' orbitals, made orthogonal by Löwdin's method, and our own script averages over energy, so counts and shares are approximate.", "A shell's centre is the mean energy of the middle 80% of its filled states, over all its element's atoms, and its marks are the means around their 10% and 90% points. Its count includes its share of the bonds, so a formally empty shell has one too.", "Energies are from the Fermi level, and states are counted down to −17 eV. A shell may have gaps between its marks, so its centre is a mean and needn't be a level. Weight in a distant band can pull a mark far out, and the centre too.", "Densities of states are of both spins, and are converged to about 5%, except beside narrow peaks and in dips. Those at the Fermi level are averaged over about 0.1 eV, so beside a steep edge they take in its tail.", "The rest of the states lies in shells that aren't named, such as most elements' outer s, or in no orbital, as between the atoms. Most metals' empty p shells aren't projected on, so their neighbours' counts and shares take in part of that weight.", "These states are calculated without spin–orbit coupling, which would split Ta 5d."], "structure": {"cell": {"a": 3.235, "b": 19.198, "c": 3.094}, "sites": [["Ta", "4c", 0, 0.0709, 0.25], ["Mo", "4c", 0, 0.7991, 0.25], ["B", "4c", 0, 0.3823, 0.25], ["B", "4c", 0, 0.4768, 0.25], ["B", "4c", 0, 0.6694, 0.25]], "relaxed_in": "r²SCAN", "starting_structure": "a calculated one, made by putting other elements into a structure from the Materials Project or the Crystallography Open Database and relaxing it with the learned potential PET-OMat"}, "values": {"filled_shells": {"Ta 5d": {"electrons_per_atom": 3.9, "centre_eV": -4.94, "lower_mark_eV": -10.6, "upper_mark_eV": -1.1}, "Mo 4d": {"electrons_per_atom": 5.2, "centre_eV": -3.77, "lower_mark_eV": -7.7, "upper_mark_eV": -0.7}, "B 2p": {"electrons_per_atom": 2.5, "centre_eV": -6.2, "lower_mark_eV": -10.8, "upper_mark_eV": -3.1}}, "states_at_the_fermi_level_per_eV_per_atom": 0.28, "mean_states_per_eV_per_atom_in_ranges_from_the_fermi_level": {"−1.5 to 0 eV": 0.26, "−0.3 to 0 eV": 0.29, "0 to 0.3 eV": 0.28, "0 to 1.5 eV": 0.42}, "shares_at_the_fermi_level_percent": {"Mo 4d": 56, "Ta 5d": 26, "B 2p": 14, "the rest": 4}, "states_at_the_fermi_level_per_eV_per_atom_of_its_element": {"Ta 5d": 0.36, "Mo 4d": 0.79, "B 2p": 0.067}}, "ground_state": {"method": "r²SCAN", "program": "our DFT code", "energy_above_hull_meV_per_atom": 16, "magnetic_order": "none"}, "notes_on_the_results": {"notes": ["Within 1.5 eV of the Fermi level the density of states, per eV and atom and averaged over about 0.1 eV, is highest (0.55) at +1.20 eV. Within 1.5 eV of the Fermi level it is lowest (0.14) at the lower end of that range."]}, "run_times": {"this_property": ["Our DFT code, r²SCAN single point with density of states (10 atoms, 11×11×11 k-mesh, 21×21×21 k-mesh for the density of states): 38 s on 16 vCPUs (AMD EPYC)."]}}